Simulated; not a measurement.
{"material": "amorphous SiO₂/largely crystalline HfO₂ with an oxide layer of 75% V and 25% Sn", "family": "dipole layers between amorphous silica and largely crystalline hafnia", "design": {"dopant": "Sn", "codopant": "V", "share": 75}, "added_cations_1e14_per_cm2": {"Sn": 1.81, "V": 5.44}, "method": "Learned potentials made this structure. NEP89 quenched the two films, and PET-MAD relaxed them, and then, with every mass set to 25 u, melted the middle of the stack at 5000 K, held it at 3200 K for 4.5 ps, cooled it to 1400 K in 9 ps and then to 100 K, and relaxed it. r²SCAN at 500 eV (PAW, Γ point, dipole correction) then relaxed it for up to 12 steps, towards 0.12 eV/Å. Atoms tagged 0 stayed where the potentials put them, and those tagged 2 moved as one body. The undoped stacks' and crystalline oxides' values were calculated beforehand in the DFT code, with the same PAW files. A threshold shift is the vacuum step of a blank, which is the same stack with a layer of HfO₂, less this stack's.", "check_against_measurements": "This method missed its check: for six elements, differences between mean shifts were 0.32 V off, where 0.25 was allowed and predicting no change gives 0.44. That supports a large change's direction, and not its size. The other quantities are unchecked. No measured shift was compared for Sn. No measured shift was compared for V.", "limits": "There is no silicon channel, gate metal or fixed charge, and the layer was put at the interface by hand. The potentials have no explicit long-range electrostatics. PET-MAD's energies favour large dipoles more than r²SCAN's do, so it probably exaggerates differences between layers. The slab's free faces can set its gap. The melt's height is fixed by an assumed volume for each oxide, which the added thickness mostly repeats.", "note": "This is one small glass. Its step scatters from glass to glass by 0.6 to 1.2 V, depending on the layer, so only the mean of many is a prediction. A state's shares are as the DFT code divides it among the atoms, and another division would give other shares.", "zero_of_the_shifts": "The blank only adds HfO₂ to HfO₂, which should shift nothing, yet its vacuum step lies 0.26 ± 0.05 V from that of the stack with no layer, for an unknown cause. So the zero of these shifts is unsure by about that much, and those from the blank were mostly more negative than the measured ones. This layer's mean shift is negative from the blank and positive from the stack with no layer, so the calculation doesn't show which way it moves a threshold.", "threshold_shift_of_all_cells_V": {"mean": -0.144, "standard_error": 0.078, "cells": 119, "mean_from_the_stack_with_no_layer": 0.134}, "r2SCAN": {"vacuum_step_hafnia_less_silica_eV": -1.171, "slab_gap_eV": 1.683, "highest_filled_state_shares": {"O": 0.93, "Si": 0.0, "Hf": 0.06, "Sn": 0.0, "V": 0.0}, "lowest_empty_state_shares": {"O": 0.22, "Si": 0.0, "Hf": 0.03, "Sn": 0.0, "V": 0.75}, "threshold_shift_V": -0.455, "largest_force_left_eV_per_angstrom": 0.067, "dopants": {"Sn": {"effective_coordination_number": 4.88, "oxygen_bond_angstrom": 2.013, "share_of_its_oxygens_on_Si": 0.1, "share_of_its_oxygens_on_Hf": 0.3}, "V": {"effective_coordination_number": 4.07, "oxygen_bond_angstrom": 1.747, "share_of_its_oxygens_on_Si": 0.04, "share_of_its_oxygens_on_Hf": 0.69}}, "Si_O_Si_bridges": 47, "oxygens_on_one_Si": 2, "O_O_bonds": 0}, "structure_from_the_learned_potentials": {"cell_angstrom": [10.5, 10.5, 30.0], "elements": "O Si O O O O O O O O O O O Si Si Si O O Si Si O O O O Si Si O Si Si O Si O Si O O O O Si O Si Si O O O Si O O O O O Si O O O O O O O Si O Si O Si O O Si Si Si Si O O O O Hf O O O Hf O O O Hf O O Hf O O Hf Hf O O Hf O O O O Hf O O O O Hf Hf O Hf O Hf Hf O Hf O O O Hf O O Hf O O Hf O O O Hf Hf O Hf O O O O Hf Hf O O Hf O O O O O Hf O O O O O O Sn V V O O V O O O O O O V O O O O V V O O O Sn", "tags": "100110001110111100110010000011100110110001111101011010011110000111001100121121222111221122211111122121222221211212221121221121112212211221112221111111111111111111111111111", "positions_angstrom": [[7.619, 8.991, 12.151], [8.002, 7.991, 6.116], [7.133, 3.147, 7.486], [7.877, 6.594, 9.567], [1.034, 5.866, 10.551], [8.863, 3.274, 5.579], [6.727, 7.056, 5.729], [1.797, 2.548, 8.566], [9.711, 7.28, 12.057], [2.641, 4.766, 19.105], [3.314, 6.784, 11.182], [3.029, 1.208, 6.652], [10.226, 9.896, 12.163], [6.389, 10.045, 11.832], [9.781, 3.314, 11.819], [2.857, 7.185, 12.709], [7.755, 9.486, 5.454], [6.931, 1.698, 5.23], [4.826, 4.424, 11.367], [3.341, 9.905, 12.018], [6.109, 5.636, 7.862], [7.339, 0.576, 7.59], [10.329, 3.383, 10.29], [2.779, 5.827, 8.467], [5.842, 5.8, 6.275], [6.678, 1.872, 8.357], [9.803, 2.257, 8.034], [6.895, 0.259, 6.031], [4.785, 9.136, 9.556], [9.969, 0.5, 16.785], [0.305, 6.086, 12.015], [10.271, 7.116, 8.247], [10.006, 3.238, 6.716], [2.243, 0.616, 12.082], [5.476, 2.952, 11.51], [5.298, 10.439, 6.034], [5.84, 5.299, 10.46], [6.962, 2.348, 11.385], [10.113, 4.796, 7.162], [2.876, 5.554, 6.867], [8.895, 7.682, 8.905], [7.232, 2.045, 9.827], [8.165, 3.27, 11.913], [6.042, 9.926, 10.237], [9.176, 8.762, 11.638], [10.498, 2.003, 12.468], [8.03, 8.326, 7.7], [3.376, 4.35, 10.604], [1.516, 6.285, 6.282], [2.313, 8.931, 15.668], [0.634, 0.686, 11.742], [4.183, 9.732, 8.199], [7.033, 0.97, 12.205], [0.881, 2.665, 6.067], [4.234, 6.1, 6.144], [9.223, 8.797, 10.016], [1.488, 6.403, 13.079], [3.507, 9.391, 10.501], [2.603, 5.713, 10.113], [3.01, 3.944, 6.674], [10.464, 6.344, 6.823], [6.355, 4.455, 5.459], [4.367, 0.51, 7.237], [10.155, 4.708, 12.523], [0.464, 0.877, 10.123], [6.291, 6.319, 9.31], [2.219, 2.569, 6.986], [7.271, 3.165, 5.874], [0.356, 2.246, 9.267], [5.327, 7.63, 9.347], [9.401, 7.14, 5.817], [5.075, 1.674, 8.139], [9.049, 4.27, 19.091], [9.159, 10.02, 24.342], [7.408, 9.848, 21.035], [2.787, 10.201, 18.672], [5.658, 8.556, 22.949], [9.096, 5.802, 20.546], [2.159, 0.779, 22.762], [2.159, 3.305, 22.951], [7.409, 0.813, 24.718], [5.762, 5.779, 20.724], [0.647, 9.036, 17.84], [9.643, 7.864, 16.03], [7.408, 7.438, 23.239], [3.907, 6.064, 24.71], [6.727, 5.217, 17.402], [8.896, 9.321, 17.263], [2.159, 10.022, 24.344], [3.91, 8.872, 24.77], [9.157, 0.774, 22.759], [5.768, 0.314, 20.723], [7.427, 1.879, 21.154], [0.456, 4.666, 20.711], [9.09, 1.716, 19.264], [7.444, 6.989, 21.066], [0.22, 3.064, 19.458], [3.909, 0.814, 24.714], [2.159, 8.554, 22.952], [3.829, 6.997, 13.998], [5.659, 6.03, 22.757], [2.073, 6.009, 20.657], [3.908, 2.189, 23.243], [9.158, 3.3, 22.954], [5.659, 4.773, 24.339], [7.406, 3.624, 24.769], [3.907, 7.44, 23.241], [2.427, 0.036, 16.681], [7.408, 8.872, 24.766], [5.904, 0.681, 17.419], [3.939, 9.837, 20.889], [0.41, 3.621, 24.769], [7.372, 4.548, 20.828], [5.66, 10.023, 24.342], [9.16, 8.551, 22.951], [0.406, 6.062, 24.719], [9.094, 0.313, 20.712], [3.925, 2.001, 21.086], [9.162, 6.023, 22.758], [2.365, 0.684, 20.53], [2.153, 6.028, 22.76], [3.909, 3.623, 24.769], [3.944, 7.144, 21.045], [4.036, 8.453, 19.303], [0.408, 7.434, 23.244], [6.314, 4.08, 14.797], [7.378, 3.02, 19.452], [3.732, 4.611, 21.272], [0.409, 8.871, 24.77], [7.408, 6.065, 24.71], [4.315, 7.693, 17.198], [2.158, 4.772, 24.342], [7.408, 2.186, 23.244], [0.27, 7.186, 21.048], [2.261, 2.343, 19.316], [0.409, 2.186, 23.243], [5.658, 3.306, 22.948], [2.082, 7.592, 19.322], [5.289, 4.036, 19.41], [0.435, 1.796, 21.083], [5.661, 0.78, 22.762], [9.159, 4.771, 24.343], [0.406, 0.811, 24.714], [0.356, 3.006, 17.406], [5.573, 9.691, 18.821], [5.483, 6.866, 19.062], [5.85, 1.605, 19.207], [1.503, 1.48, 15.512], [7.78, 3.873, 16.115], [0.421, 8.488, 19.388], [10.164, 6.502, 16.881], [7.089, 2.524, 17.351], [9.199, 2.72, 15.217], [10.481, 1.979, 16.131], [4.903, 10.005, 12.572], [3.866, 5.137, 15.7], [9.131, 9.238, 19.264], [0.662, 9.816, 20.525], [1.313, 6.233, 16.528], [9.907, 6.796, 18.647], [5.131, 5.351, 14.602], [2.527, 8.751, 12.773], [7.371, 10.265, 16.544], [4.74, 5.003, 12.867], [5.98, 6.633, 15.381], [3.684, 3.601, 19.898], [6.107, 6.787, 17.306], [7.393, 7.78, 17.45], [4.242, 0.667, 16.406], [9.238, 5.245, 16.274], [2.996, 7.1, 15.855]]}, "structure_after_r2SCAN": {"cell_angstrom": [10.5, 10.5, 30.0], "elements": "O Si O O O O O O O O O O O Si Si Si O O Si Si O O O O Si Si O Si Si O Si O Si O O O O Si O Si Si O O O Si O O O O O Si O O O O O O O Si O Si O Si O O Si Si Si Si O O O O Hf O O O Hf O O O Hf O O Hf O O Hf Hf O O Hf O O O O Hf O O O O Hf Hf O Hf O Hf Hf O Hf O O O Hf O O Hf O O Hf O O O Hf Hf O Hf O O O O Hf Hf O O Hf O O O O O Hf O O O O O O Sn V V O O V O O O O O O V O O O O V V O O O Sn", "tags": "100110001110111100110010000011100110110001111101011010011110000111001100121121222111221122211111122121222221211212221121221121112212211221112221111111111111111111111111111", "positions_angstrom": [[7.608, 8.912, 12.132], [8.002, 7.991, 6.116], [7.133, 3.147, 7.486], [7.876, 6.598, 9.573], [1.035, 5.784, 10.546], [8.863, 3.274, 5.579], [6.727, 7.056, 5.729], [1.797, 2.548, 8.566], [9.672, 7.204, 11.986], [2.363, 3.679, 19.162], [3.306, 6.659, 11.255], [3.029, 1.208, 6.652], [10.219, 9.822, 12.164], [6.394, 9.978, 11.818], [9.778, 3.24, 11.82], [2.858, 7.021, 12.802], [7.755, 9.486, 5.454], [6.931, 1.698, 5.23], [4.859, 4.288, 11.254], [3.364, 9.776, 12.056], [6.109, 5.636, 7.862], [7.339, 0.576, 7.59], [10.322, 3.327, 10.297], [2.779, 5.827, 8.467], [5.842, 5.8, 6.275], [6.678, 1.872, 8.357], [9.803, 2.257, 8.034], [6.895, 0.259, 6.031], [4.768, 9.097, 9.552], [10.027, -0.577, 16.891], [0.272, 6.017, 11.989], [10.271, 7.116, 8.247], [10.006, 3.238, 6.716], [2.227, 0.453, 12.104], [5.477, 2.798, 11.312], [5.298, 10.439, 6.034], [5.858, 5.234, 10.418], [6.993, 2.252, 11.338], [10.113, 4.796, 7.162], [2.876, 5.554, 6.867], [8.895, 7.682, 8.905], [7.335, 1.968, 9.794], [8.159, 3.19, 11.921], [6.019, 9.898, 10.228], [9.164, 8.704, 11.62], [10.511, 1.934, 12.466], [8.03, 8.326, 7.7], [3.388, 4.271, 10.543], [1.516, 6.285, 6.282], [1.959, 8.028, 15.739], [0.635, 0.607, 11.738], [4.183, 9.732, 8.199], [7.057, 0.894, 12.185], [0.881, 2.665, 6.067], [4.234, 6.1, 6.144], [9.22, 8.805, 10.004], [1.399, 6.372, 13.084], [3.498, 9.266, 10.531], [2.607, 5.656, 10.115], [3.01, 3.944, 6.674], [10.464, 6.344, 6.823], [6.355, 4.455, 5.459], [4.367, 0.51, 7.237], [10.138, 4.639, 12.52], [0.487, 0.838, 10.12], [6.297, 6.302, 9.308], [2.219, 2.569, 6.986], [7.271, 3.165, 5.874], [0.36, 2.21, 9.262], [5.31, 7.59, 9.354], [9.401, 7.14, 5.817], [5.075, 1.674, 8.139], [8.74, 3.178, 19.144], [8.852, 8.877, 24.394], [7.076, 8.754, 21.022], [2.403, 9.142, 18.716], [5.352, 7.413, 23.001], [8.796, 4.684, 20.602], [1.852, -0.364, 22.814], [1.853, 2.162, 23.003], [7.103, -0.33, 24.77], [5.473, 4.718, 20.769], [0.356, 7.776, 17.889], [9.298, 6.84, 16.07], [7.101, 6.295, 23.291], [3.601, 4.921, 24.762], [6.473, 4.296, 17.419], [8.69, 8.362, 17.292], [1.853, 8.878, 24.396], [3.603, 7.729, 24.822], [8.85, -0.369, 22.812], [5.44, -0.76, 20.744], [7.129, 0.768, 21.194], [0.154, 3.556, 20.767], [8.784, 0.618, 19.282], [7.154, 5.885, 21.115], [-0.085, 1.971, 19.521], [3.603, -0.329, 24.766], [1.853, 7.412, 23.004], [3.72, 6.531, 14.072], [5.353, 4.888, 22.809], [1.779, 4.892, 20.71], [3.602, 1.046, 23.295], [8.852, 2.156, 23.006], [5.352, 3.63, 24.391], [7.099, 2.481, 24.821], [3.601, 6.297, 23.293], [2.034, -0.883, 16.757], [7.101, 7.729, 24.818], [5.589, -0.339, 17.451], [3.615, 8.729, 20.931], [0.104, 2.478, 24.821], [7.063, 3.449, 20.889], [5.353, 8.88, 24.394], [8.854, 7.408, 23.003], [0.1, 4.919, 24.771], [8.767, -0.773, 20.757], [3.642, 0.88, 21.115], [8.856, 4.88, 22.81], [2.031, -0.423, 20.58], [1.847, 4.885, 22.812], [3.603, 2.48, 24.821], [3.652, 6.008, 21.094], [3.691, 7.382, 19.35], [0.102, 6.291, 23.296], [6.145, 3.301, 14.775], [7.075, 1.944, 19.507], [3.404, 3.46, 21.362], [0.103, 7.728, 24.822], [7.102, 4.922, 24.762], [4.001, 6.637, 17.257], [1.852, 3.629, 24.394], [7.101, 1.044, 23.296], [-0.043, 6.072, 21.094], [1.944, 1.261, 19.392], [0.103, 1.043, 23.295], [5.352, 2.163, 23.0], [1.784, 6.494, 19.421], [4.986, 3.008, 19.466], [0.11, 0.678, 21.132], [5.355, -0.363, 22.814], [8.852, 3.628, 24.395], [0.1, -0.332, 24.766], [0.1, 2.014, 17.47], [5.194, 8.677, 18.816], [5.219, 5.881, 19.138], [5.541, 0.564, 19.237], [1.242, 0.647, 15.472], [7.495, 2.913, 16.185], [0.079, 7.352, 19.466], [9.921, 5.507, 16.91], [6.741, 1.578, 17.393], [8.872, 1.661, 15.332], [10.245, 1.003, 16.182], [4.929, 9.952, 12.571], [3.629, 4.35, 15.43], [8.854, 8.185, 19.293], [0.352, 8.7, 20.583], [1.065, 5.284, 16.47], [9.618, 5.674, 18.69], [5.053, 4.652, 14.558], [2.711, 8.611, 12.927], [7.199, 9.388, 16.642], [4.902, 4.745, 12.796], [5.827, 5.854, 15.459], [3.394, 2.506, 19.97], [5.84, 5.871, 17.404], [7.105, 6.887, 17.556], [3.883, -0.309, 16.511], [9.032, 4.207, 16.318], [2.72, 6.222, 15.803]]}, "run_times": ["melt and quench of 2 cells with the learned potential PET-MAD, 64 runs (171 atoms): 2,137 to 6,844 s each on 4 vCPUs (AMD EPYC, Intel Xeon).", "r²SCAN relaxation, 128 runs (171 atoms): 112 to 1,856 s each on 16 vCPUs (AMD EPYC, Intel Xeon).", "HSE06 single point, 4 runs (171 atoms): 634 to 1,281 s each on 16 vCPUs (AMD EPYC, Intel Xeon)."]}